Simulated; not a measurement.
{"series": "Loss of tBu from M(tBu)(OMe)3 as a radical, in the gas", "what_changes": "the central atom, M", "about": "These values are gathered from the members' own records, and the series may have further members that aren't given here. A pair of members is compared in the methods that have both. The methods disagree on it if two put it in opposite orders, each by more than any stated margin, and it's otherwise too close to tell if one is within that margin. Signs are counted likewise. A percentage is null where the mean size is within the margin. Agreement between methods doesn't show that they're right.", "quantities": [{"quantity": "the reaction's enthalpy at 298 K, in kJ/mol", "methods_and_checks": [{"for": ["Ti(tBu)(OMe)3", "Zr(tBu)(OMe)3", "Hf(tBu)(OMe)3"], "about": "Single points, in Gaussian bases, on PBE0-D3(BJ) structures, with shared vibrational and spin–orbit terms. CCSD(T) is in a triple-zeta basis, with MP2's correction to quadruple zeta. A member may never have been made. The check that follows covers only the members that are marked as within it. On 30 measured transition metals' bond enthalpies (nearly all to F, Cl or methyl, and none of them to Zr or Hf), ωB97M-V is off by a mean of 18 kJ/mol (4.8%), and passes the marks that were set beforehand."}, {"for": ["Si(tBu)(OMe)3"], "about": "Single points, in Gaussian bases, on PBE0-D3(BJ) structures, with shared vibrational and spin–orbit terms. CCSD(T) is in a triple-zeta basis, with MP2's correction to quadruple zeta. A member may never have been made. The check that follows covers only the members that are marked as within it. On 36 measured main-group bond enthalpies (nearly all to H, halogens or alkyls, and none of them to Ga or In), ωB97M-V is off by a mean of 10 kJ/mol (3.1%), and passes the marks that were set beforehand."}], "members": [{"member": "Ti(tBu)(OMe)3", "note": "It's within the check. ωB97M-V's reaction energy is 26 kJ/mol below CCSD(T)'s 229 (both electronic), so the main value is unsure.", "ωB97M-V": 193.6, "PBE0-D3(BJ)": 189.7, "r²SCAN-D4": 199.3, "ωB97M(2)": 210.3, "CCSD(T)": 220.0}, {"member": "Zr(tBu)(OMe)3", "ωB97M-V": 251.4, "PBE0-D3(BJ)": 236.2, "r²SCAN-D4": 224.2, "ωB97M(2)": 253.3, "CCSD(T)": 257.4}, {"member": "Hf(tBu)(OMe)3", "ωB97M-V": 274.9, "PBE0-D3(BJ)": 254.4, "r²SCAN-D4": 242.4, "ωB97M(2)": 278.1, "CCSD(T)": 276.3}, {"member": "Si(tBu)(OMe)3", "note": "It's within the check.", "ωB97M-V": 372.4, "PBE0-D3(BJ)": 339.7, "r²SCAN-D4": 321.0, "ωB97M(2)": 371.0, "CCSD(T)": 368.7}], "agreement": {"margin": 4.0, "all methods": {"on_each_member's_sign": {"agree": 4, "disagree": 0}, "on_each_pair's_order": {"agree": 6, "disagree": 0}}, "PBE0-D3(BJ) against ωB97M-V": {"on_each_member's_sign": {"agree": 4, "disagree": 0}, "on_each_pair's_order": {"agree": 6, "disagree": 0}, "mean_difference": -18.1, "mean_absolute_difference_as_percent_of_the_mean_size": 6.6, "mean_absolute_difference_in_changes_between_members_as_percent_of_their_mean_size": 16.4}, "r²SCAN-D4 against ωB97M-V": {"on_each_member's_sign": {"agree": 4, "disagree": 0}, "on_each_pair's_order": {"agree": 6, "disagree": 0}, "mean_difference": -26.3, "mean_absolute_difference_as_percent_of_the_mean_size": 10.7, "mean_absolute_difference_in_changes_between_members_as_percent_of_their_mean_size": 31.5}, "ωB97M(2) against ωB97M-V": {"on_each_member's_sign": {"agree": 4, "disagree": 0}, "on_each_pair's_order": {"agree": 6, "disagree": 0}, "mean_difference": 5.1, "mean_absolute_difference_as_percent_of_the_mean_size": 2.1, "mean_absolute_difference_in_changes_between_members_as_percent_of_their_mean_size": 9.9}, "CCSD(T) against ωB97M-V": {"on_each_member's_sign": {"agree": 4, "disagree": 0}, "on_each_pair's_order": {"agree": 6, "disagree": 0}, "mean_difference": 7.53, "mean_absolute_difference_as_percent_of_the_mean_size": 3.4, "mean_absolute_difference_in_changes_between_members_as_percent_of_their_mean_size": 16.9}}}, {"quantity": "the length of the bond that breaks, in Å", "methods_and_checks": ["Relaxed in PBE0-D3(BJ), in the DFT code. On 33 measured gas-phase bond lengths, PBE0-D3(BJ) is off by a mean of 0.009 Å (0.5%), and passes the marks that were set beforehand."], "members": [{"member": "Ti(tBu)(OMe)3", "PBE0-D3(BJ)": 2.094}, {"member": "Zr(tBu)(OMe)3", "PBE0-D3(BJ)": 2.249}, {"member": "Hf(tBu)(OMe)3", "PBE0-D3(BJ)": 2.235}, {"member": "Si(tBu)(OMe)3", "PBE0-D3(BJ)": 1.867}]}]}